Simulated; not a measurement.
{"formula": "MgTiO3", "space_group": "R-3", "property": "point defect", "of": {"defect": "Ti on Mg's site"}, "method": {"name": "r²SCAN supercell at one k-point, searched from several starting structures in PBEsol, relaxed in VASP, given its energies by single points in our DFT code, corrected for its size, and set against HSE06's band edges", "program": "VASP 6.6.1 for the supercells' structures, with our DFT code for their energies, our DFT code for the band edges and the permittivity, and pydefect 0.10.1 for the correction", "known_error": "This sort of defect wasn't checked systematically, but donors' levels deeper than 0.1 eV were 0.4 eV from measured ones on average, and anion vacancies' 0.6 eV; formation energies were 0.5 eV off for Schottky and Frenkel pairs, nearly all in halides, and a like calculation of neutral oxygen vacancies was 0.8 eV off. All those tests but the oxygen vacancies' had VASP's energies for the supercells, and not our DFT code's. The cells weren't relaxed again in our DFT code, which would usually change the energies only slightly. A capture's relaxation and emission peak are more sensitive to that."}, "notes": ["Charges from +2 to −2 were calculated, in a supercell of 80 atoms whose images lie 10.1 Å apart. There, at one mean-value k-point, away from Γ, VASP relaxed 18 defect structures with PBEsol, and then, with r²SCAN, the best at each charge that the defect held. A relaxation stops, often at its first step in the second functional, once it is predicted to gain under 4 meV more in the first or 8 meV in the second, and that gain is counted. One that runs out of steps may have up to 50 meV left. The size correction (after Kumagai and Oba) uses a static permittivity of 12 to 21 by axis.", "Where Ti has a partly filled d or f shell, its levels are less sure, since r²SCAN misplaces such a shell.", "The remaining notes are on the crystal's structure and ground state.", "In a wide-gap oxide of Ti, V, Nb, Ta, Mo or W, the gap in r²SCAN is typically 0 to 15% below the measured edge of absorption, by our tests."], "caution": "Some of these results are doubtful; see the notes after them.", "values": {"host_band_gap_eV": 5.31, "stable_charges": [2, 1, 0, -1], "further_charges_may_be_stable": true, "transition_levels": [{"charges": "+2/+1", "above_valence_band_eV": 3.98, "below_conduction_band_eV": 1.33}, {"charges": "+1/0", "above_valence_band_eV": 4.41, "below_conduction_band_eV": 0.9}, {"charges": "0/-1", "above_valence_band_eV": 4.66, "below_conduction_band_eV": 0.65}], "formation_energy_with_fermi_level_at_valence_band_top_eV": {"+2": -7.99, "+1": -4.01, "0": 0.39, "-1": 5.05}, "formation_energy_with_fermi_level_in_mid_gap_eV": -2.68, "growth_for_these_energies": {"favours_the_defect": "most", "chemical_potentials_from_elements_at_0_K_eV": {"Ti": -1.0, "Mg": -1.39}, "in_equilibrium_with": ["solid Ti₂O₃ from the Materials Project"]}, "opposite_growth": {"chemical_potentials_from_elements_at_0_K_eV": {"Ti": -8.06, "Mg": -4.85}, "in_equilibrium_with": ["O₂ gas at 1000 K and 1 bar", "solid MgO from the Materials Project"], "adds_to_formation_energy_eV": 3.6}, "unpaired_electrons": {"+2": 0, "+1": 1, "0": 2, "-1": 3}, "capture_of_a_carrier": {"charge_before": 1, "captures": "hole", "zero_phonon_line_eV": 3.98, "relaxation_energy_eV": null, "mean_phonon_energy_meV": null, "huang_rhys_factor": null, "classical_barrier_to_nonradiative_capture_eV": null, "emission_peak_if_radiative_eV": null, "emission_width_at_300_K_eV": null}}, "structure": {"cell": {"a": 5.054, "c": 13.879}, "sites": [["Mg", "6c", 0, 0, 0.1454], ["Ti", "6c", 0, 0, 0.356], ["O", "18f", 0.0177, 0.3717, 0.92]], "relaxed_in": "r²SCAN", "starting_structure": "a measured one from the Crystallography Open Database"}, "ground_state": {"method": "r²SCAN", "program": "our DFT code", "energy_above_hull_meV_per_atom": 0, "magnetic_order": "none"}, "notes_on_the_results": {"notes": ["Aligned by the mean electrostatic potential, HSE06's valence-band top lies 0.72 eV below r²SCAN's, and its conduction-band bottom 0.56 eV above r²SCAN's, whose gap is 4.03 eV with the supercell's settings. Unless it is said below, a deep level stays put while those edges move, so its depth changes by that edge's shift.", "The formation energies and levels are from single points in our DFT code with r²SCAN, at the same k-point, on the structures that VASP relaxed: the perfect cell's and the defect's at charges of +2, +1, 0, −1 and −2. The elements' energies are our DFT code's too, as the chemical potentials are. The structures, the spins, the orbitals that decide which states count and the relaxation that follows a capture are VASP's. So are r²SCAN's own gap and band edges above, and the energy by which the perfect crystal traps a carrier, which therefore compares only roughly with the energies here.", "At a charge of +2, it has 6 O at 1.91 to 2.08 Å, where Mg had 6 O at 2.05 to 2.15 Å. At a charge of +1, with one unpaired electron and 63% of the atoms' spin on one Ti, it has 6 O at 1.96 to 2.10 Å, where Mg had 6 O at 2.05 to 2.15 Å. At a charge of 0, with two unpaired electrons and 42% of the atoms' spin on one Ti, it has 6 O at 2.00 to 2.10 Å, where Mg had 6 O at 2.05 to 2.15 Å. At a charge of −1, with three unpaired electrons, it has 6 O at 2.00 to 2.10 Å, where Mg had 6 O at 2.05 to 2.15 Å. At a charge of −2, with two unpaired electrons and 47% of the atoms' spin on three Ti, it has 6 O at 2.00 to 2.09 Å, where Mg had 6 O at 2.05 to 2.15 Å.", "At a charge of +1 the defect can capture a hole from the valence-band top, which frees 3.98 eV. The energy that the atoms then give to phonons is too sensitive to the small forces that were left on the initial structure, so it isn't given, and nor is what follows from it. Any error in HSE06's gap passes into these energies. The hole is taken from its band's edge, though by this method it first traps itself in this crystal, by 0.70 eV, which would lower the zero-phonon line by as much.", "At a charge of −2, but for the move of the conduction-band bottom to HSE06's, electrons are bound hardly more deeply than in the perfect crystal, if at all, and may lie on the host. So that charge isn't counted. Whether a charge more negative than −1 is stable isn't known, since that turns on an energy that this method can't give.", "These numbers aren't settled, and are only for information. With the Fermi level at the valence-band top, the formation energy came out at 9.93 eV at a charge of −2. Counted from the valence-band top, the runs put the level (−1/−2) at 4.88 eV.", "O₂ is taken as no richer than at 1000 K and 1 bar, and all else is at 0 K. With the Fermi level less than 4.01 eV above the valence-band top, or less than 0.26 eV below the conduction-band bottom, its energy is below zero, so it would form until it had pushed the Fermi level back.", "By this method, the last electron at a charge of −1 is bound hardly more deeply, if at all, than one that traps itself in the perfect crystal, which gains 0.71 eV with its self-interaction avoided. So it may belong or pass to the host, and that charge may not be stable. Each charge's spin was chosen in PBEsol, at a k-point that splits degenerate levels, so a higher one may be the true one. Only the nearest neighbours are listed, so longer bonds may be left out. In such a compound of Ti, HSE06's gap may be too wide as well as too narrow, and the levels' depths err with it. The edges' error also passes into the formation energies of charged states, and of those with a shallow or localised carrier."]}, "run_times": {"this_property": ["Our DFT code, r²SCAN single point, 7 runs: from 4 s (10 atoms, 98 k-points) to 1.9 min (80 atoms, 1 k-point, spin-polarised, charged cell) on 4 vCPUs, summing to 7.3 min.", "Our DFT code, HSE06 single point with band energies (10 atoms, 4×4×4 k-mesh, bands at 4 k-points): 26 s on 16 vCPUs (AMD EPYC).", "Our DFT code, r²SCAN single point with band energies (10 atoms, 6×6×6 k-mesh, bands at 4 k-points): 7 s on 4 vCPUs (AMD EPYC).", "Our DFT code, r²SCAN DFPT Γ-point phonons, permittivity and Born charges with their ground state (10 atoms, 98 k-points, 98-point k-mesh for the density and further k-points of its own for the field's response): 7 s on 16 vCPUs (AMD EPYC).", "pydefect, finite-size charge corrections, 18 runs: 2 to 3 s each on 4 vCPUs, summing to 41 s.", "Its runs, timed or not, include those on the perfect crystal, and any on an element, but not those behind its hull of competing phases."]}}